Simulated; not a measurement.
{"formula": "Y2Be2SiO7", "space_group": "P-42_1m", "property": "band gap", "method": {"name": "HSE06, without phonons or spin–orbit coupling, but for the values that name the coupling", "program": "dft"}, "values": {"band_gap_eV": 7.0, "gap_type": "indirect, but nearly direct", "valence_top_at": "A", "conduction_bottom_at": "Γ", "least_direct_gap_eV": 7.02, "least_direct_gap_at": "Γ", "band_gap_with_spin_orbit_eV": 7.0}, "structure": {"cell": {"a": 7.285, "c": 4.754}, "sites": [["Y", "4e", 0.1591, 0.6591, 0.4932], ["Be", "4e", 0.3631, 0.8631, 0.0407], ["Si", "2a", 0, 0, 0], ["O", "2c", 0, 0.5, 0.8186], ["O", "4e", 0.3584, 0.8584, 0.7087], ["O", "8f", 0.0814, 0.1626, 0.8007]], "relaxed_in": "r²SCAN", "starting_structure": "a measured one from the Crystallography Open Database"}, "ground_state": {"method": "r²SCAN", "program": "dft", "energy_above_hull_meV_per_atom": 0, "band_gap_eV": 5.91, "magnetic_order": "none"}, "notes_on_the_results": {"notes": ["Spin–orbit coupling doesn't change the gap in r²SCAN on this structure, and so is taken not to change HSE06's."], "on_the_method": {"known_error": "In our tests on 19 crystals other than halides to which it gave over 6 eV, HSE06 missed the measured gap, mostly an edge of absorption, by 0.65 eV on average, and was usually too narrow."}}, "run_times": {"this_property": ["HSE06 single point with band energies (24 atoms, 36 k-points, bands at 5 k-points): 25 s on 16 vCPUs (AMD EPYC).", "r²SCAN+SOC single point with band energies (24 atoms, 48 k-points, with a search for the band edges over many further k-points): 47 s on 16 vCPUs (AMD EPYC).", "Together these used 19 vCPU-minutes.", "Of these, the runs added for a study of the band edges with spin–orbit coupling (methods run: r²SCAN+SOC) used 13 vCPU-minutes.", "A calculation may also rest on runs that weren't added for it."]}}